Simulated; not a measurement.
{"formula": "Ce6Mg23Sn", "space_group": "Fm-3m", "property": "magnetic moments under pressure", "method": {"name": "r²SCAN, from cells of slightly less and more volume with the shape and atoms relaxed, at 0 K", "program": "dft", "known_error": "In our tests of r²SCAN on three strongly magnetic metals, the net moment's fall with pressure was within 12% of the measured one in two of them, but three times too small in YFe₂, and in 29 crystals whose d ln m/d ln V was 1 or more, another meta-GGA found no magnetic order in half, and typically differed by a factor of two in the rest."}, "notes": ["The values leave out spin–orbit coupling.", "The remaining notes are on the crystal's structure and ground state.", "r²SCAN leaves the 4f electron of trivalent Ce at the Fermi level, which can make an insulator a metal. A partly filled 4f shell has several states in r²SCAN, and a calculation can end in one that is up to 0.1 eV per atom above the lowest.", "r²SCAN can give a metal moments that are too large, or that the real one lacks, and can choose the wrong order."], "caution": "Some of these results are doubtful; see the notes after them.", "structure": {"cell": {"a": 14.632}, "sites": [["Ce", "24e", 0.2837, 0, 0], ["Mg", "4a", 0, 0, 0], ["Mg", "24d", 0, 0.25, 0.25], ["Mg", "32f", 0.1234, 0.1234, 0.1234], ["Mg", "32f", 0.33, 0.33, 0.33], ["Sn", "4b", 0.5, 0.5, 0.5]], "relaxed_in": "r²SCAN", "starting_structure": "a measured one from the Crystallography Open Database"}, "values": {"log_moment_slope_with_log_volume": null, "hydrostatic_bulk_modulus_GPa": null}, "ground_state": {"method": "r²SCAN", "program": "dft", "energy_above_hull_meV_per_atom": 0, "magnetic_order": "ferrimagnetic", "kind_of_order_is_decided_in_this_method": false}, "notes_on_the_results": {"notes": ["The moments end in another state, even with no strain, so the numbers that follow may be far off, and don't count as results. With 2% less and more volume (steps of 0.02 in ln V), and the shape and atoms relaxed, in the same magnetic order, the pressure changes by +0.77 and −0.80 GPa, which is a bulk modulus of 39.3 GPa. The integral of the spin density's size, which is 0.27 μB per atom, changes by +0.30% when squeezed and by +0.58% when stretched, but some spins turn over, so no slope is given.", "Its elastic constants didn't settle whether the structure is mechanically stable, and these results are for it with its symmetry kept.", "The remaining notes are on the crystal's structure and ground state.", "The magnetic order is undecided, since the lowest states are too close to rank with confidence.", "A further run with spin–orbit coupling ended with markedly other moments than the ground state's, which may or may not be the coupling's doing."]}, "run_times": {"this_property": ["r²SCAN relaxation in a fixed cell, with its SCF unconverged, 4 runs (30 atoms, 5×5×5 k-mesh, spin-polarised): 11 to 17 min each on 16 vCPUs, summing to 56 min.", "r²SCAN relaxation in a fixed cell, 4 runs (30 atoms, 5×5×5 k-mesh, spin-polarised): from 36 min to 52 min (both of those: 3 steps) on 32 vCPUs, summing to 2.8 h.", "r²SCAN relaxation in a fixed cell, 4 runs (30 atoms, 5×5×5 k-mesh, spin-polarised, 4 steps): 18 to 37 min each on 16 vCPUs, summing to 1.7 h.", "Together these used 132 vCPU-hours."]}}